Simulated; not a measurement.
{"material": "amorphous Si₇₅Zr₂₅ oxynitride with 56% N", "nominal_atomic_percent": {"N": 34.15, "O": 26.83, "Si": 29.27, "Zr": 9.76}, "how_its_cells_were_made": "The learned potential PET-MAD-S 1.6 cooled 6 melts of about 100 atoms (starting temperature 3700 to 4300 K) at 81 to 96 K/ps, with its pressure corrected to DFT's, to 45% of their starting temperature, and then to 300 K in a few ps. VASP, in r²SCAN+rVV10 without spin, then relaxed each glass's atoms and volume at 0 K. Springs kept the hot anions from pairing. So fast a quench leaves more disorder than a real glass has, and the composition may really crystallise or unmix.", "cells": 6, "density": {"method": "The volume that VASP's r²SCAN+rVV10 gave after the learned potential's quench.", "known_error": "It was 4% from the measured density (root mean square) in 45 oxide glasses and dense films.", "g_per_cm3": 3.53}, "thermal_conductivity": {"method": "Calculated by the harmonic theory of Allen and Feldman, in r²SCAN+rVV10 without spin, by our plane-wave PAW DFT code. That relaxed each cell's atoms again at its volume, to 0.003 eV/Å, and found its force constants by perturbation theory, at 500 eV and Γ. They were interpolated to 4×4×4 wavevectors, with the long-ranged forces of the Born charges. A mode's diffusivity sums its couplings to the others by the heat flux, and we gave that sum's delta function a Gaussian's standard deviation of 1.6 meV, which is four spacings of the lower half of the modes. The modes have Bose–Einstein statistics, and the structure is frozen at every temperature. Anharmonicity, the long free paths of sound waves, any electrons' heat and a film's interfaces are left out.", "known_error": "It usually reads low, and it failed its check on films. For about 55 bulk oxide glasses at room temperature, it gave a median 0.8 of the measured value, and 0.65 to 1.1 for eight in ten. About a quarter of those were measured as diffusivities, which we multiplied by our own heat capacities. For 19 oxide and nitride films the median was 0.8 too, but that range was 0.5 to 1.6, and it predicted the changes between one laboratory's films no better than assuming none. In–Zn and In–Ga–Zn oxides read 0.45 to 0.75, and no oxide of Hf or Zr could be checked. Other temperatures are nearly unchecked, and the cold values can be much lower still, as Si₃N₄'s was at 100 K.", "numerical_tests": "In tests on three to fourteen oxide cells each, other k-points, a higher cutoff or HSE06 moved the value at 300 K by under 2%. Twice the atoms moved Al₂O₃'s by 2%, and SiO₂'s by −1 ± 8%. VASP's force constants, with our own sum, agreed within 3% in two cells.", "at_300_k_w_per_m_k": 0.92, "its_standard_error_over_the_cells": 0.02, "by_cell_at_300_k_w_per_m_k": {"1": 0.875, "2": 0.906, "3": 0.834, "4": 0.959, "5": 0.978, "6": 0.966}, "thermal_diffusivity_at_300_k_mm2_per_s": 0.45, "by_temperature_w_per_m_k": {"100 K": 0.391, "150 K": 0.581, "200 K": 0.726, "250 K": 0.836, "300 K": 0.92, "400 K": 1.03, "500 K": 1.11, "600 K": 1.15}}, "minimum_thermal_conductivity": {"method": "Cahill and Pohl's formula, for comparison, with the speeds of sound from Voigt's averages of VASP's r²SCAN+rVV10 elastic constants. For those a learned potential proposed how the ions follow a strain.", "known_error": "For about 75 oxides and nitrides, the value at 300 K was a median 1.0 times the measured one, and 0.7 to 1.6 for eight in ten. Such cells' Young's moduli average about a fifth under the measured ones, so the speeds are probably a tenth low.", "longitudinal_and_transverse_speeds_km_per_s": [7.27, 4.1], "at_300_k_w_per_m_k": 1.3, "at_high_temperature_w_per_m_k": 1.6}, "thermodynamics": {"method": "Our harmonic sums over the same r²SCAN+rVV10 modes of our DFT code, at constant volume.", "known_error": "They weren't checked against measurements. They leave out anharmonicity, expansion, the glass transition and the configurational entropy.", "heat_capacity_j_per_g_k": {"100 K": 0.18, "150 K": 0.304, "200 K": 0.412, "250 K": 0.503, "300 K": 0.579, "400 K": 0.691, "500 K": 0.763, "600 K": 0.811}, "vibrational_entropy_at_300_k_j_per_k_and_mole_of_atoms": 13.1, "zero_point_energy_mev_per_atom": 99.3}, "vibrations": {"method": "Our sums over the same harmonic r²SCAN+rVV10 modes and Allen–Feldman diffusivities of our DFT code, with the cells pooled. A participation ratio is 1 where all atoms share a mode's energy equally.", "known_error": "They weren't checked against measurements. In four cells of various glasses, VASP's wavenumbers agreed within about 5 cm⁻¹ (root mean square). So small a cell describes the lowest band poorly, and overstates a localised mode's participation ratio.", "columns": ["per cent of the modes", "their mean diffusivity in mm²/s", "per cent of the conductivity at 300 K", "their mean participation ratio at Γ", "per cent of the infrared intensity at Γ, by the Born charges of every cell"], "by_wavenumber_per_cm": {"0 to 100": [3.2, 1.059, 12.4, 0.19, 0.3], "100 to 200": [11.4, 0.608, 24.2, 0.31, 1.6], "200 to 300": [13.0, 0.478, 20.2, 0.42, 3.1], "300 to 400": [12.9, 0.425, 15.9, 0.45, 4.8], "400 to 500": [11.8, 0.385, 11.5, 0.43, 9.5], "500 to 600": [9.2, 0.322, 6.3, 0.36, 8.8], "600 to 700": [7.5, 0.25, 3.3, 0.3, 7.9], "700 to 800": [7.4, 0.221, 2.2, 0.25, 13.9], "800 to 900": [7.3, 0.213, 1.7, 0.21, 19.4], "900 to 1000": [7.1, 0.21, 1.2, 0.18, 15.4], "1000 to 1100": [5.9, 0.245, 0.9, 0.15, 10.8], "1100 to 1200": [2.9, 0.166, 0.2, 0.06, 3.7], "1200 to 1300": [0.4, 0.07, 0.0, 0.02, 0.8]}}, "dielectric_response": {"method": "Perturbation theory in r²SCAN+rVV10 by our DFT code, on a shifted 2×2×2 mesh, with the ions' part from the harmonic modes at Γ. One soft mode can dominate that part in a cell, so these are medians over every cell.", "known_error": "These weren't themselves checked against measurements. In 356 oxide cells both constants were a median 2% above those of a method in VASP, whose static constant erred by about 25% against measured oxides. That one was 1.6 to 1.8 times too high for five of nine films with much La or Zr, and only 0.4 to 0.6 of the four highest measured constants, those of Nb₂O₅, SrTa₂O₆, LaLuO₃ and a bismuth borate.", "electronic_dielectric_constant": 4.03, "static_dielectric_constant": 10.5, "mean_born_charges_e": {"N": -2.51, "O": -2.13, "Si": 3.36, "Zr": 4.5}}, "run_times": ["r²SCAN+rVV10 relaxation, perturbation theory with a field and Allen–Feldman sums in our DFT code, 6 runs (97 to 100 atoms): 303 to 470 s each on 16 vCPUs (AMD EPYC)."]}